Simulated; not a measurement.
{"formula": "Y5Mg4Au", "space_group": "P4/mmm", "property": "Mössbauer parameters", "of": {"nucleus": "197Au"}, "method": {"name": "r²SCAN", "program": "dft", "known_error": "Those of linear gold(I) were 11 to 38% too small, and those of square-planar gold(III) up to 1.9 mm/s off, most of all where the measured one is near zero. These runs use the DFT code's usual PAW data, as the ground state did."}, "notes": ["The hyperfine field rests on the calculated magnetic order, leaves out its orbital and dipolar parts, which can be as large, and isn't given as a value. It has hardly been tested at this nucleus, and may be several times off.", "Spin–orbit coupling is left out, which can move the gradients at and beside Au. In our tests it moved some heavy elements' by next to nothing, and Bi's in Bi₂Se₃ by over half.", "The gradients are those of the magnetic state, whose order, uneven filling of the orbitals or slight distortion can give a site a gradient or an asymmetry that the structure's symmetry forbids.", "The line was fitted to shifts from −1.47 to +2.45 mm/s, so one outside that range may be further off."], "caution": "The crystal's structure or ground state is in some doubt; see the notes after the results.", "values": {"sites": {"Au": {"isomer_shift_mm_per_s": null, "quadrupole_splitting_mm_per_s": -1.4, "Vzz_1e21_V_per_m2": -13.2, "asymmetry": 0, "Vzz_axis": "along c", "contact_hyperfine_field_T": null}}}, "structure": {"cell": {"a": 3.73, "c": 19.122}, "sites": [["Y", "1a", 0, 0, 0], ["Y", "2g", 0, 0, 0.2071], ["Y", "2g", 0, 0, 0.412], ["Mg", "2h", 0.5, 0.5, 0.1038], ["Mg", "2h", 0.5, 0.5, 0.3069], ["Au", "1d", 0.5, 0.5, 0.5]], "relaxed_in": "r²SCAN", "starting_structure": "a calculated one from the Alexandria database"}, "ground_state": {"method": "r²SCAN", "program": "dft", "energy_above_hull_meV_per_atom": 22, "magnetic_order": "ferromagnetic", "kind_of_order_is_decided_in_this_method": false}, "notes_on_the_results": {"notes": ["The parameters are for atoms at rest. Velocities are for the γ ray of 77.3 keV. The splitting has the sign of eQVzz, for the ground level's tabulated quadrupole moment Q of +547 mb (Stone, IAEA, INDC(NDS)-0833, 2021).", "At Au the isomer shift comes out as +5.82 mm/s.", "At Au the calculation gives a contact hyperfine field of +0.7 T, counted as positive along the crystal's net spin moment.", "By Löwdin's projections in the DFT code, Au's d orbitals hold 9.59 electrons, and dxy + dx²−y² − (dxz + dyz)/2 − dz² is 0.00, with z along the axis of Vzz. These counts move charge from anions to cations, so they compare only between sites with like neighbours, and to about 0.03 electron. A positive imbalance makes Vzz more positive, but uneven p orbitals, which aren't counted, often outweigh it.", "The isomer shift is against a source in Pt, from the density at the nucleus by a straight line that is fitted to the measured shifts of 12 sites. It misses those by nearly a fifth of their range, so the shift isn't given as a value.", "The remaining notes are on the crystal's structure and ground state.", "The magnetic order is undecided, since the lowest states are too close to rank with confidence. DFT often gives a metal weak moments that the real one lacks, so this one's may not be real."]}, "run_times": {"this_property": ["r²SCAN single point with electric field gradients (10 atoms, 1,452 k-points, spin-polarised): 2.6 min on 16 vCPUs (Intel Xeon).", "r²SCAN single point with electric field gradients on a coarser k-mesh as a check (10 atoms, 864 k-points, spin-polarised): 2.2 min on 4 vCPUs (Intel Xeon).", "r²SCAN single point (10 atoms, 507 k-points, spin-polarised): 28 s on 16 vCPUs (AMD EPYC).", "Together these used 57 vCPU-minutes."]}}